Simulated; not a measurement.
{"formula": "CdGeAsP", "space_group": "Cc", "property": "large polarons", "method": {"name": "r²SCAN, by Fröhlich's model and Feynman's solution of it, from the band masses, the Born charges and the vibrations at Γ", "program": "dft", "known_error": "In our tests on six simple semiconductors and halides, the electrons' coupling lay within 20% of the value that follows from measurements in five (listed by Devreese, arXiv:cond-mat/0004497) and was half of it in CuCl (whose measured phonon we took from memory), and holes, edges of d or f bands and compounds of Pb, Bi or Po weren't tested."}, "notes": ["Spin–orbit coupling is left out. Where an edge is made of the levels of As, other than s levels, it can change that carrier's mass severalfold, and the other values change with the mass.", "Masses are in electron masses, at the polar phonons' energy from each band edge, and α is the Fröhlich coupling. The model leaves out short-range forces, which can trap a carrier whatever its α."], "caution": "Some of these results are doubtful; see the notes after them.", "values": {"electron_frohlich_coupling": 0.069, "electron_polaron_binding_meV": 2.2, "electron_polaron_mass_m_e": 0.062, "hole_frohlich_coupling": 0.126, "hole_polaron_binding_meV": 4.0, "hole_polaron_mass_m_e": 0.18, "mean_longitudinal_polar_phonon_meV": 32}, "structure": {"cell": {"a": 8.302, "b": 8.304, "c": 6.871, "beta": 126.49}, "sites": [["Cd", "4a", 0, 0.1343, 0], ["Ge", "4a", 0.0128, 0.3795, 0.5005], ["As", "4a", 0.1481, 0.1378, 0.7493], ["P", "4a", 0.1182, 0.3931, 0.2513]], "relaxed_in": "r²SCAN", "starting_structure": "a calculated one from the Open Quantum Materials Database"}, "ground_state": {"method": "r²SCAN", "program": "dft", "energy_above_hull_meV_per_atom": 3, "magnetic_order": "none"}, "notes_on_the_results": {"notes": ["ε∞ is 12.42 and ε₀ is 14.9, and 1/ε∞ − 1/ε₀, as a mean over directions, is 0.0132. The longitudinal polar modes that screen most lie between 20 and 46 meV.", "Electrons, at Γ: the conductivity mass is 0.061, and α uses ⟨√m⟩² = 0.059. Summed over the polar modes, α is 0.07, and with a mean phonon of 31 meV the length √(ħ/2mω) is 45.2 Å. The polaron is bound by 2.2 meV, and its mass is 0.062.", "Holes, at Γ: the conductivity mass is 0.18, and α uses ⟨√m⟩² = 0.19. Summed over the polar modes, α is 0.13, and with a mean phonon of 31 meV the length √(ħ/2mω) is 25.2 Å. The polaron is bound by 4.0 meV, and its mass is 0.18. With the band's anisotropy, the coupling adds to the polaron's mass, to first order, as α = 0.17 would in a round band. By direction and band, the masses run from about 0.049 to 0.42 or more, so one mass stands for them only roughly.", "Each band within 0.12 eV of an edge is calculated out to 0.4 Å⁻¹ from it, and interpolated smoothly between the calculated directions. The conductivity mass is from the carriers' mean squared speed in those bands, by Boltzmann's weights. Their kT is set to two fifths of the phonons' energy, so that a parabolic band's current would be carried at that energy.", "For the coupling and the range of masses, a band is taken as a parabola in each direction, which understates α and the polaron's mass where it flattens further out. Where it doesn't reach the phonons' energy, the parabola is fitted where it comes nearest to that, and is rough. In the coupling, a split-off band counts by its Boltzmann factor at 300 K, or is left out if it's over 0.04 eV away and flat in some direction. A polaron's mass is the conductivity mass times the factor that Feynman's whole solution gives for the ellipsoid that best fits its band.", "With so narrow a calculated gap, ε∞ and a light band's mass can be far off, and the polarons' values with them.", "The remaining notes are on the crystal's structure and ground state.", "At its size, the gap in r²SCAN is typically 20 to 40% too narrow, by our tests, and can be under half the real one."]}, "run_times": {"this_property": ["r²SCAN DFPT Γ-point phonons, permittivity and Born charges with their ground state (8 atoms, 200 k-points, further k-points of its own for the field's response): 4.7 min on 16 vCPUs (AMD EPYC).", "r²SCAN single point with band energies (8 atoms, 128 k-points, bands at 105 k-points): 38 s on 4 vCPUs (AMD EPYC).", "Together these used 78 vCPU-minutes."]}}